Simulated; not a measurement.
{"series": "H beside W on the Ga site of amorphous InGa₃Zn₂O₈ in a stack of amorphous HfO₂ on amorphous InGa₃Zn₂O₈, by its depth at interface 1, amorphous InGa₃Zn₂O₈ under amorphous HfO₂", "what_changes": "its depth, and with it the local bonds and strain, which differ from site to site", "about": "These values are gathered from the members' own records, and the series may have further members that aren't given here. A pair of members is compared in the methods that have both. The methods disagree on it if two put it in opposite orders, each by more than any stated margin, and it's otherwise too close to tell if one is within that margin. Signs are counted likewise. A percentage is null where the mean size is within the margin. Agreement between methods doesn't show that they're right.", "quantities": [{"quantity": "the binding energy against the free atoms or radicals, in eV, with the Fermi level at mid-gap in amorphous InGa₃Zn₂O₈", "methods_and_checks": ["Plane-wave PAW DFT, with waves that fade out about a cutoff of 510 eV and end at 561, the one k-point (¼, ¼, ¼) and 0.01 eV of Gaussian smearing. The meta-GGA r²SCAN and the screened hybrid HSE06 each relaxed all the atoms, at a fixed lattice. The learned potential PET-MAD proposed the forms. Each defect is in its lowest held charge, and a group such as OH is whole unless a note says otherwise. A layer's band edges are calculated apart, in the same functional on a k-mesh, and lined up by the potential at its inner atoms. They are the bulk material's, and lack a thin layer's confinement, though a monolayer's are those of the lone sheet. A crystal's have r²SCAN's shift from spin–orbit coupling, which nothing else has, and a glass's lie in the tails of its bands. Against 10 measured activation energies of H₂'s reaction with dangling bonds and of the H's loss, with zero-point terms, HSE06 was 0.35 eV off on average (16% of their size). That missed our marks, but beat predicting no change between like cases. The others' mean misses were: HISS 0.36 eV (17%), r²SCAN 0.39 eV (18%). At the Si and Ge of a channel, its barriers counted from H₂ in the gas were on average 0.33 eV too low (21%), and its energies to free an H atom 0.48 eV too high (18%). Some of the measured barriers count from H₂ dissolved in the oxide, which could move that first error by 0.1 eV (6%) either way. Those are all in Si, SiGe, SiC or SiO₂, and no other material's, passivant's or step's energy was checked. r²SCAN's anharmonic X–H stretches were on average 2.6% from 12 measured ones, some of them on free surfaces. That failed our check, as it did no better between like cases than predicting no change. Against 10 measured levels of dangling bonds at Si and SiC under SiO₂, HSE06 was 0.58 eV off on average (28% of the gap). That failed our check, as it did no better between like cases than predicting no change. On Si its +1/0 levels were on average 0.31 eV too low (28%), and its 0/−1 levels 0.13 eV too high (12%). On SiC those of a C adatom over a second-layer C, which may not be the measured centre, were 2.01 eV too high (62%). Against 46 measured levels of main-group defects in bulk crystals, placed in the middle of such stacks' channels, HSE06 gave a value for 43, and was 0.13 eV off on average (7% of the gap). That missed our marks, but beat predicting no change between like cases. Against 24 measured levels of transition metals placed likewise, HSE06 was 0.18 eV off on average (13% of the gap). That passed our check. Against 9 measured levels in insulators, which are less surely assigned, HSE06 gave a value for 7, and was 0.54 eV off on average (8% of the insulator's calculated gap), mostly too low. That missed our marks, but beat predicting no change between like cases. Against 36 measured valence offsets at insulators, HSE06 was 0.73 eV off on average (36% of their size), mostly too low. That missed our marks, but beat predicting no change between like cases. HSE06's isotropic hyperfine couplings were a median of 22% from 9 measured ones. That missed our marks, but beat predicting no change between like cases."], "members": [{"member": "at a depth of 1.5 Å (Ga15, which was bonded to five O)", "note": "At mid-gap HSE06 has the charge +3 when bare, and +4 with the passivant. This site's other passivants may count from the higher form, so their energies needn't compare with these. Bare: In HSE06 these atoms have left their sites in the clean stack, by up to 1.8 Å: in charge +3 and +2, Zn42, O76 and O237. The energies and levels of such a charge include that rearrangement. Bare: In charge +3 and +2 the atoms ended in different forms in HSE06 and r²SCAN, so part of their difference is one of structure. Bare: In HSE06's charge +3 and +2 the stack has rebonded well beyond the defect, and an atom over 5 Å away has moved by over 1 Å. Its energy and levels include that rearrangement. With the passivant: In HSE06 these atoms have left their sites in the clean stack, by up to 1.8 Å: in charge +4 and +3, Zn42, O76 and O237; in charge +2 and +1, Zn42 and O76; in charge 0, Zn42. The energies and levels of such a charge include that rearrangement. With the passivant: In charge +3 the atoms ended in different forms in HSE06 and r²SCAN, so part of their difference is one of structure. With the passivant: In HSE06's charge +4, +3, +2, +1 and 0 the stack has rebonded well beyond the defect, and an atom over 5 Å away has moved by over 1 Å. Its energy and levels include that rearrangement.", "r²SCAN": 4.58}, {"member": "at a depth of 4.0 Å (Ga12, which was bonded to four O)", "note": "At mid-gap HSE06 has the charge +3 when bare, and +4 with the passivant. Bare: In HSE06 these atoms have left their sites in the clean stack, by up to 1.9 Å: in charge +3 and +2, W261, Zn42 and Zn51. The energies and levels of such a charge include that rearrangement. Bare: In charge +3 the atoms ended in different forms in HSE06 and r²SCAN, so part of their difference is one of structure. Bare: In HSE06's charge +3 and +2 the stack has rebonded well beyond the defect, and an atom over 5 Å away has moved by over 1 Å. Its energy and levels include that rearrangement. With the passivant: In HSE06 these atoms have left their sites in the clean stack, by up to 1.8 Å: in charge +4 and +3, Zn42, O113 and O212. The energies and levels of such a charge include that rearrangement.", "r²SCAN": 3.79}, {"member": "at a depth of 5.8 Å (Ga8, which was bonded to five O)", "note": "At mid-gap HSE06 has the charge +3 when bare, and +4 with the passivant. Bare: In HSE06 these atoms have left their sites in the clean stack, by up to 1.8 Å: in charge +3 and +2, Zn42. The energies and levels of such a charge include that rearrangement. With the passivant: In HSE06 these atoms have left their sites in the clean stack, by up to 1.9 Å: in charge +4 and +3, Zn42 and Zn47. The energies and levels of such a charge include that rearrangement.", "HSE06": 4.0, "HISS": 4.04, "r²SCAN": 3.77}]}, {"quantity": "the energy that passivation takes up, in eV, with atoms exchanged with their elements and the Fermi level at mid-gap in amorphous InGa₃Zn₂O₈", "methods_and_checks": ["Plane-wave PAW DFT, with waves that fade out about a cutoff of 510 eV and end at 561, the one k-point (¼, ¼, ¼) and 0.01 eV of Gaussian smearing. The meta-GGA r²SCAN and the screened hybrid HSE06 each relaxed all the atoms, at a fixed lattice. The learned potential PET-MAD proposed the forms. Each defect is in its lowest held charge, and a group such as OH is whole unless a note says otherwise. A layer's band edges are calculated apart, in the same functional on a k-mesh, and lined up by the potential at its inner atoms. They are the bulk material's, and lack a thin layer's confinement, though a monolayer's are those of the lone sheet. A crystal's have r²SCAN's shift from spin–orbit coupling, which nothing else has, and a glass's lie in the tails of its bands. Against 10 measured activation energies of H₂'s reaction with dangling bonds and of the H's loss, with zero-point terms, HSE06 was 0.35 eV off on average (16% of their size). That missed our marks, but beat predicting no change between like cases. The others' mean misses were: HISS 0.36 eV (17%), r²SCAN 0.39 eV (18%). At the Si and Ge of a channel, its barriers counted from H₂ in the gas were on average 0.33 eV too low (21%), and its energies to free an H atom 0.48 eV too high (18%). Some of the measured barriers count from H₂ dissolved in the oxide, which could move that first error by 0.1 eV (6%) either way. Those are all in Si, SiGe, SiC or SiO₂, and no other material's, passivant's or step's energy was checked. r²SCAN's anharmonic X–H stretches were on average 2.6% from 12 measured ones, some of them on free surfaces. That failed our check, as it did no better between like cases than predicting no change. Against 10 measured levels of dangling bonds at Si and SiC under SiO₂, HSE06 was 0.58 eV off on average (28% of the gap). That failed our check, as it did no better between like cases than predicting no change. On Si its +1/0 levels were on average 0.31 eV too low (28%), and its 0/−1 levels 0.13 eV too high (12%). On SiC those of a C adatom over a second-layer C, which may not be the measured centre, were 2.01 eV too high (62%). Against 46 measured levels of main-group defects in bulk crystals, placed in the middle of such stacks' channels, HSE06 gave a value for 43, and was 0.13 eV off on average (7% of the gap). That missed our marks, but beat predicting no change between like cases. Against 24 measured levels of transition metals placed likewise, HSE06 was 0.18 eV off on average (13% of the gap). That passed our check. Against 9 measured levels in insulators, which are less surely assigned, HSE06 gave a value for 7, and was 0.54 eV off on average (8% of the insulator's calculated gap), mostly too low. That missed our marks, but beat predicting no change between like cases. Against 36 measured valence offsets at insulators, HSE06 was 0.73 eV off on average (36% of their size), mostly too low. That missed our marks, but beat predicting no change between like cases. HSE06's isotropic hyperfine couplings were a median of 22% from 9 measured ones. That missed our marks, but beat predicting no change between like cases."], "members": [{"member": "at a depth of 1.5 Å (Ga15, which was bonded to five O)", "note": "At mid-gap HSE06 has the charge +3 when bare, and +4 with the passivant. This site's other passivants may count from the higher form, so their energies needn't compare with these. Bare: In HSE06 these atoms have left their sites in the clean stack, by up to 1.8 Å: in charge +3 and +2, Zn42, O76 and O237. The energies and levels of such a charge include that rearrangement. Bare: In charge +3 and +2 the atoms ended in different forms in HSE06 and r²SCAN, so part of their difference is one of structure. Bare: In HSE06's charge +3 and +2 the stack has rebonded well beyond the defect, and an atom over 5 Å away has moved by over 1 Å. Its energy and levels include that rearrangement. With the passivant: In HSE06 these atoms have left their sites in the clean stack, by up to 1.8 Å: in charge +4 and +3, Zn42, O76 and O237; in charge +2 and +1, Zn42 and O76; in charge 0, Zn42. The energies and levels of such a charge include that rearrangement. With the passivant: In charge +3 the atoms ended in different forms in HSE06 and r²SCAN, so part of their difference is one of structure. With the passivant: In HSE06's charge +4, +3, +2, +1 and 0 the stack has rebonded well beyond the defect, and an atom over 5 Å away has moved by over 1 Å. Its energy and levels include that rearrangement."}, {"member": "at a depth of 4.0 Å (Ga12, which was bonded to four O)", "note": "At mid-gap HSE06 has the charge +3 when bare, and +4 with the passivant. Bare: In HSE06 these atoms have left their sites in the clean stack, by up to 1.9 Å: in charge +3 and +2, W261, Zn42 and Zn51. The energies and levels of such a charge include that rearrangement. Bare: In charge +3 the atoms ended in different forms in HSE06 and r²SCAN, so part of their difference is one of structure. Bare: In HSE06's charge +3 and +2 the stack has rebonded well beyond the defect, and an atom over 5 Å away has moved by over 1 Å. Its energy and levels include that rearrangement. With the passivant: In HSE06 these atoms have left their sites in the clean stack, by up to 1.8 Å: in charge +4 and +3, Zn42, O113 and O212. The energies and levels of such a charge include that rearrangement."}, {"member": "at a depth of 5.8 Å (Ga8, which was bonded to five O)", "note": "At mid-gap HSE06 has the charge +3 when bare, and +4 with the passivant. Bare: In HSE06 these atoms have left their sites in the clean stack, by up to 1.8 Å: in charge +3 and +2, Zn42. The energies and levels of such a charge include that rearrangement. With the passivant: In HSE06 these atoms have left their sites in the clean stack, by up to 1.9 Å: in charge +4 and +3, Zn42 and Zn47. The energies and levels of such a charge include that rearrangement."}]}, {"quantity": "the level +4/+3 with the passivant, in eV over the valence edge of amorphous InGa₃Zn₂O₈"}]}